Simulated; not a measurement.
{"formula": "Mg2Pd3Si", "space_group": "R-3m", "property": "plasma frequency and Fermi velocity", "method": {"name": "r²SCAN", "program": "The DFT code and BoltzTraP2 26.3.1", "known_error": "In our tests on 28 metals, its plasma frequencies missed the measured ones by 13% in the median and were mostly too high, most of all in the magnets Fe and FeSn, at 1.7 and 2.6 times the measured."}, "notes": ["BoltzTraP2 interpolated the bands from 13888 irreducible k-points. The sums over the Fermi surface are at 300 K, without spin–orbit coupling. The plasma frequency is Drude's, unscreened. All electrons are taken to have one mean free path λ, which isn't calculated. Correlations that make electrons heavier are left out."], "values": {"plasma_frequency_eV": 3.43, "rms_fermi_velocity_1e5_m_per_s": 5.98, "resistivity_times_mean_free_path_1e-16_ohm_m2": 27.1, "lowest_plasma_frequency_eV": 2.56, "highest_plasma_frequency_eV": 4.71, "resistivity_times_mean_free_path_along_best_axis_1e-16_ohm_m2": 15.4, "resistivity_times_mean_free_path_along_worst_axis_1e-16_ohm_m2": 43.7}, "structure": {"cell": {"a": 5.427, "c": 11.268}, "sites": [["Mg", "6c", 0, 0, 0.3723], ["Pd", "9d", 0.5, 0, 0.5], ["Si", "3a", 0, 0, 0]], "relaxed_in": "r²SCAN", "starting_structure": "a calculated one from the Alexandria database"}, "ground_state": {"method": "r²SCAN", "program": "dft", "energy_above_hull_meV_per_atom": 8, "magnetic_order": "none"}, "notes_on_the_results": {"notes": ["The plasma frequency is 2.56 eV in the ab plane and 4.71 along c, with a root mean square of 3.43. On their own k-mesh, these sums have 0.20 states per eV and atom at the Fermi level.", "The resistivity times λ is 43.7 × 10⁻¹⁶ Ω m² in the ab plane and 15.4 along c, with a harmonic mean of 27.1."]}, "run_times": {"this_property": ["r²SCAN single point with band energies, 7 runs (6 atoms, 8×8×8 k-mesh): from 9 s (bands at 88 k-points) to 26 s (bands at 320 k-points) on 4 vCPUs (AMD EPYC), summing to 2.0 min.", "r²SCAN single point with band energies, 13 runs (6 atoms, 8×8×8 k-mesh): from 8 s (bands at 1,653 k-points) to 18 s (bands at 1,736 k-points) on 16 vCPUs (AMD EPYC), summing to 2.8 min.", "BoltzTraP2, band interpolation and Boltzmann transport, 4 runs (6 atoms, 4 bands): from 7 s (88 irreducible k-points) to 24 s (1,638 irreducible k-points) on 4 vCPUs (AMD EPYC), summing to 48 s.", "BoltzTraP2, band interpolation and Boltzmann transport, 2 runs (6 atoms, 4 bands): 1.7 min (4,960 irreducible k-points) and 14 min (13,888 irreducible k-points) on 32 vCPUs (AMD EPYC).", "Together these used 9.6 vCPU-hours."]}}